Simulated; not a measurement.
{"series": "on β-Si₃N₄(0001) with 6.0 NH₂ and 6.0 NH per nm²: first a precursor of Si binds at N–H and loses Cl as HCl; and in this step the radical NH₂ takes a hydrogen from the grafted group's central atom", "what_changes": "the rest of the precursor", "about": "These values are gathered from the members' own records, and the series may have further members that aren't given here. A pair of members is compared in the methods that have both. The methods disagree on it if two put it in opposite orders, each by more than any stated margin, and it's otherwise too close to tell if one is within that margin. Signs are counted likewise. A percentage is null where the mean size is within the margin. Agreement between methods doesn't show that they're right.", "quantities": [{"quantity": "the barrier from the lowest earlier minimum on the surface to the saddle, in eV", "methods_and_checks": ["Plane-wave PAW DFT on slabs in VASP 6.6.1, with no zero-point terms. A learned potential proposed the structures, r²SCAN+rVV10 converged them, and any other method is a single point on those. This sort of step hasn't been checked against measurements. Where 17 of our saddles' energies from the gas were set against experiments, mostly for small molecules on silicon and metals, r²SCAN+rVV10 was off by 0.38 eV on average (70% of their mean size), and too low in 16. On the same structures the error was 0.30 eV (55%) in rev-vdW-DF2, 0.28 eV (51%) in RPBE. These checks, and any counts of repeated searches, are from calculations in our DFT code, another code. On our DFT code's structures for 81 cases, VASP's barriers and energies differed from that code's by a mean 0.016 eV in r²SCAN+rVV10 (1.4% of their mean size), by 0.009 eV or less in HSE06-D3(BJ) and RPBE (under 1%), and by 0.031 eV in rev-vdW-DF2 (3%). In the 38 quickest of 64 cases that were repeated whole, r²SCAN+rVV10's values differed by a median 0.013 eV (1%). But three of those searches ended with another path or site, and had values up to fourfold, or 1.5 eV, apart. RPBE has no dispersion term, so can put a state that dispersion binds, as it does a large adsorbed molecule, far too high. The methods' agreement is therefore also counted without it. A value “on a cluster” is a hybrid's on the slab, corrected to the named method on a cluster that is cut from it, and so isn't independent of that hybrid's."], "members": [{"member": "SiHCl₃", "note": "Its radical was aimed by rule, with no wider search.", "r²SCAN+rVV10": 0.08, "CCSD(T) on a cluster": 0.27, "HSE06-D3(BJ)": 0.1, "rev-vdW-DF2": -0.03, "RPBE": 0.02, "ωB97M-V on a cluster": 0.24}, {"member": "SiH₂Cl₂", "note": "Its radical was aimed by rule, with no wider search.", "r²SCAN+rVV10": 0.09, "CCSD(T) on a cluster": 0.27, "HSE06-D3(BJ)": 0.1, "rev-vdW-DF2": -0.03, "RPBE": 0.03, "ωB97M-V on a cluster": 0.23}], "agreement": {"margin": 0.03, "all methods but CCSD(T) on a cluster and RPBE and ωB97M-V on a cluster": {"on_each_member's_sign": {"agree": 0, "disagree": 0, "too_close_to_tell": 2}, "on_each_pair's_order": {"agree": 0, "disagree": 0, "too_close_to_tell": 1}}, "all methods": {"on_each_member's_sign": {"agree": 0, "disagree": 0, "too_close_to_tell": 2}, "on_each_pair's_order": {"agree": 0, "disagree": 0, "too_close_to_tell": 1}}, "HSE06-D3(BJ) against r²SCAN+rVV10": {"on_each_member's_sign": {"agree": 2, "disagree": 0}, "on_each_pair's_order": {"agree": 0, "disagree": 0, "too_close_to_tell": 1}, "mean_difference": 0.015, "mean_absolute_difference_as_percent_of_the_mean_size": 17.6, "mean_absolute_difference_in_changes_between_members_as_percent_of_their_mean_size": null}, "rev-vdW-DF2 against r²SCAN+rVV10": {"on_each_member's_sign": {"agree": 0, "disagree": 0, "too_close_to_tell": 2}, "on_each_pair's_order": {"agree": 0, "disagree": 0, "too_close_to_tell": 1}, "mean_difference": -0.115, "mean_absolute_difference_as_percent_of_the_mean_size": 135.3, "mean_absolute_difference_in_changes_between_members_as_percent_of_their_mean_size": null}, "CCSD(T) on a cluster against r²SCAN+rVV10": {"on_each_member's_sign": {"agree": 2, "disagree": 0}, "on_each_pair's_order": {"agree": 0, "disagree": 0, "too_close_to_tell": 1}, "mean_difference": 0.185, "mean_absolute_difference_as_percent_of_the_mean_size": 217.6, "mean_absolute_difference_in_changes_between_members_as_percent_of_their_mean_size": null}, "RPBE against r²SCAN+rVV10": {"on_each_member's_sign": {"agree": 0, "disagree": 0, "too_close_to_tell": 2}, "on_each_pair's_order": {"agree": 0, "disagree": 0, "too_close_to_tell": 1}, "mean_difference": -0.06, "mean_absolute_difference_as_percent_of_the_mean_size": 70.6, "mean_absolute_difference_in_changes_between_members_as_percent_of_their_mean_size": null}, "ωB97M-V on a cluster against r²SCAN+rVV10": {"on_each_member's_sign": {"agree": 2, "disagree": 0}, "on_each_pair's_order": {"agree": 0, "disagree": 0, "too_close_to_tell": 1}, "mean_difference": 0.15, "mean_absolute_difference_as_percent_of_the_mean_size": 176.5, "mean_absolute_difference_in_changes_between_members_as_percent_of_their_mean_size": null}}}, {"quantity": "the largest rise on the whole way from the reactants to the products, any desorption included, in eV", "methods_and_checks": ["Plane-wave PAW DFT on slabs in VASP 6.6.1, with no zero-point terms. A learned potential proposed the structures, r²SCAN+rVV10 converged them, and any other method is a single point on those. This sort of step hasn't been checked against measurements. Where 17 of our saddles' energies from the gas were set against experiments, mostly for small molecules on silicon and metals, r²SCAN+rVV10 was off by 0.38 eV on average (70% of their mean size), and too low in 16. On the same structures the error was 0.30 eV (55%) in rev-vdW-DF2, 0.28 eV (51%) in RPBE. These checks, and any counts of repeated searches, are from calculations in our DFT code, another code. On our DFT code's structures for 81 cases, VASP's barriers and energies differed from that code's by a mean 0.016 eV in r²SCAN+rVV10 (1.4% of their mean size), by 0.009 eV or less in HSE06-D3(BJ) and RPBE (under 1%), and by 0.031 eV in rev-vdW-DF2 (3%). In the 38 quickest of 64 cases that were repeated whole, r²SCAN+rVV10's values differed by a median 0.013 eV (1%). But three of those searches ended with another path or site, and had values up to fourfold, or 1.5 eV, apart. RPBE has no dispersion term, so can put a state that dispersion binds, as it does a large adsorbed molecule, far too high. The methods' agreement is therefore also counted without it. A value “on a cluster” is a hybrid's on the slab, corrected to the named method on a cluster that is cut from it, and so isn't independent of that hybrid's."], "members": [{"member": "SiHCl₃", "note": "Its radical was aimed by rule, with no wider search.", "r²SCAN+rVV10": 0.25, "CCSD(T) on a cluster": 0.27, "HSE06-D3(BJ)": 0.25, "rev-vdW-DF2": 0.24, "RPBE": 0.02, "ωB97M-V on a cluster": 0.24}, {"member": "SiH₂Cl₂", "note": "Its radical was aimed by rule, with no wider search.", "r²SCAN+rVV10": 0.23, "CCSD(T) on a cluster": 0.27, "HSE06-D3(BJ)": 0.23, "rev-vdW-DF2": 0.22, "RPBE": 0.03, "ωB97M-V on a cluster": 0.23}], "agreement": {"margin": 0.03, "all methods but CCSD(T) on a cluster and RPBE and ωB97M-V on a cluster": {"on_each_member's_sign": {"agree": 2, "disagree": 0}, "on_each_pair's_order": {"agree": 0, "disagree": 0, "too_close_to_tell": 1}}, "all methods": {"on_each_member's_sign": {"agree": 0, "disagree": 0, "too_close_to_tell": 2}, "on_each_pair's_order": {"agree": 0, "disagree": 0, "too_close_to_tell": 1}}, "HSE06-D3(BJ) against r²SCAN+rVV10": {"on_each_member's_sign": {"agree": 2, "disagree": 0}, "on_each_pair's_order": {"agree": 0, "disagree": 0, "too_close_to_tell": 1}, "mean_difference": 0.0, "mean_absolute_difference_as_percent_of_the_mean_size": 0.0, "mean_absolute_difference_in_changes_between_members_as_percent_of_their_mean_size": null}, "rev-vdW-DF2 against r²SCAN+rVV10": {"on_each_member's_sign": {"agree": 2, "disagree": 0}, "on_each_pair's_order": {"agree": 0, "disagree": 0, "too_close_to_tell": 1}, "mean_difference": -0.01, "mean_absolute_difference_as_percent_of_the_mean_size": 4.2, "mean_absolute_difference_in_changes_between_members_as_percent_of_their_mean_size": null}, "CCSD(T) on a cluster against r²SCAN+rVV10": {"on_each_member's_sign": {"agree": 2, "disagree": 0}, "on_each_pair's_order": {"agree": 0, "disagree": 0, "too_close_to_tell": 1}, "mean_difference": 0.03, "mean_absolute_difference_as_percent_of_the_mean_size": 12.5, "mean_absolute_difference_in_changes_between_members_as_percent_of_their_mean_size": null}, "RPBE against r²SCAN+rVV10": {"on_each_member's_sign": {"agree": 0, "disagree": 0, "too_close_to_tell": 2}, "on_each_pair's_order": {"agree": 0, "disagree": 0, "too_close_to_tell": 1}, "mean_difference": -0.215, "mean_absolute_difference_as_percent_of_the_mean_size": 89.6, "mean_absolute_difference_in_changes_between_members_as_percent_of_their_mean_size": null}, "ωB97M-V on a cluster against r²SCAN+rVV10": {"on_each_member's_sign": {"agree": 2, "disagree": 0}, "on_each_pair's_order": {"agree": 0, "disagree": 0, "too_close_to_tell": 1}, "mean_difference": -0.005, "mean_absolute_difference_as_percent_of_the_mean_size": 2.1, "mean_absolute_difference_in_changes_between_members_as_percent_of_their_mean_size": null}}}, {"quantity": "the saddle's energy from the gas, in eV", "methods_and_checks": ["Plane-wave PAW DFT on slabs in VASP 6.6.1, with no zero-point terms. A learned potential proposed the structures, r²SCAN+rVV10 converged them, and any other method is a single point on those. This sort of step hasn't been checked against measurements. Where 17 of our saddles' energies from the gas were set against experiments, mostly for small molecules on silicon and metals, r²SCAN+rVV10 was off by 0.38 eV on average (70% of their mean size), and too low in 16. On the same structures the error was 0.30 eV (55%) in rev-vdW-DF2, 0.28 eV (51%) in RPBE. These checks, and any counts of repeated searches, are from calculations in our DFT code, another code. On our DFT code's structures for 81 cases, VASP's barriers and energies differed from that code's by a mean 0.016 eV in r²SCAN+rVV10 (1.4% of their mean size), by 0.009 eV or less in HSE06-D3(BJ) and RPBE (under 1%), and by 0.031 eV in rev-vdW-DF2 (3%). In the 38 quickest of 64 cases that were repeated whole, r²SCAN+rVV10's values differed by a median 0.013 eV (1%). But three of those searches ended with another path or site, and had values up to fourfold, or 1.5 eV, apart. RPBE has no dispersion term, so can put a state that dispersion binds, as it does a large adsorbed molecule, far too high. The methods' agreement is therefore also counted without it. A value “on a cluster” is a hybrid's on the slab, corrected to the named method on a cluster that is cut from it, and so isn't independent of that hybrid's."], "members": [{"member": "SiHCl₃", "note": "Its radical was aimed by rule, with no wider search.", "r²SCAN+rVV10": -0.15, "CCSD(T) on a cluster": 0.06, "HSE06-D3(BJ)": -0.13, "rev-vdW-DF2": -0.28, "RPBE": -0.01, "ωB97M-V on a cluster": 0.01}, {"member": "SiH₂Cl₂", "note": "Its radical was aimed by rule, with no wider search.", "r²SCAN+rVV10": -0.15, "CCSD(T) on a cluster": 0.07, "HSE06-D3(BJ)": -0.12, "rev-vdW-DF2": -0.27, "RPBE": 0.01, "ωB97M-V on a cluster": 0.02}], "agreement": {"margin": 0.03, "all methods but CCSD(T) on a cluster and RPBE and ωB97M-V on a cluster": {"on_each_member's_sign": {"agree": 2, "disagree": 0}, "on_each_pair's_order": {"agree": 0, "disagree": 0, "too_close_to_tell": 1}}, "all methods": {"on_each_member's_sign": {"agree": 0, "disagree": 2}, "on_each_pair's_order": {"agree": 0, "disagree": 0, "too_close_to_tell": 1}}, "HSE06-D3(BJ) against r²SCAN+rVV10": {"on_each_member's_sign": {"agree": 2, "disagree": 0}, "on_each_pair's_order": {"agree": 0, "disagree": 0, "too_close_to_tell": 1}, "mean_difference": 0.025, "mean_absolute_difference_as_percent_of_the_mean_size": 16.7, "mean_absolute_difference_in_changes_between_members_as_percent_of_their_mean_size": null}, "rev-vdW-DF2 against r²SCAN+rVV10": {"on_each_member's_sign": {"agree": 2, "disagree": 0}, "on_each_pair's_order": {"agree": 0, "disagree": 0, "too_close_to_tell": 1}, "mean_difference": -0.125, "mean_absolute_difference_as_percent_of_the_mean_size": 83.3, "mean_absolute_difference_in_changes_between_members_as_percent_of_their_mean_size": null}, "CCSD(T) on a cluster against r²SCAN+rVV10": {"on_each_member's_sign": {"agree": 0, "disagree": 2}, "on_each_pair's_order": {"agree": 0, "disagree": 0, "too_close_to_tell": 1}, "mean_difference": 0.215, "mean_absolute_difference_as_percent_of_the_mean_size": 143.3, "mean_absolute_difference_in_changes_between_members_as_percent_of_their_mean_size": null}, "RPBE against r²SCAN+rVV10": {"on_each_member's_sign": {"agree": 0, "disagree": 0, "too_close_to_tell": 2}, "on_each_pair's_order": {"agree": 0, "disagree": 0, "too_close_to_tell": 1}, "mean_difference": 0.15, "mean_absolute_difference_as_percent_of_the_mean_size": 100.0, "mean_absolute_difference_in_changes_between_members_as_percent_of_their_mean_size": null}, "ωB97M-V on a cluster against r²SCAN+rVV10": {"on_each_member's_sign": {"agree": 0, "disagree": 0, "too_close_to_tell": 2}, "on_each_pair's_order": {"agree": 0, "disagree": 0, "too_close_to_tell": 1}, "mean_difference": 0.165, "mean_absolute_difference_as_percent_of_the_mean_size": 110.0, "mean_absolute_difference_in_changes_between_members_as_percent_of_their_mean_size": null}}}, {"quantity": "the adsorption energy, in eV", "methods_and_checks": ["Plane-wave PAW DFT on slabs in VASP 6.6.1, with no zero-point terms. A learned potential proposed the structures, r²SCAN+rVV10 converged them, and any other method is a single point on those. This sort of step hasn't been checked against measurements. Where 17 of our saddles' energies from the gas were set against experiments, mostly for small molecules on silicon and metals, r²SCAN+rVV10 was off by 0.38 eV on average (70% of their mean size), and too low in 16. On the same structures the error was 0.30 eV (55%) in rev-vdW-DF2, 0.28 eV (51%) in RPBE. These checks, and any counts of repeated searches, are from calculations in our DFT code, another code. On our DFT code's structures for 81 cases, VASP's barriers and energies differed from that code's by a mean 0.016 eV in r²SCAN+rVV10 (1.4% of their mean size), by 0.009 eV or less in HSE06-D3(BJ) and RPBE (under 1%), and by 0.031 eV in rev-vdW-DF2 (3%). In the 38 quickest of 64 cases that were repeated whole, r²SCAN+rVV10's values differed by a median 0.013 eV (1%). But three of those searches ended with another path or site, and had values up to fourfold, or 1.5 eV, apart. RPBE has no dispersion term, so can put a state that dispersion binds, as it does a large adsorbed molecule, far too high. The methods' agreement is therefore also counted without it. A value “on a cluster” is a hybrid's on the slab, corrected to the named method on a cluster that is cut from it, and so isn't independent of that hybrid's."], "members": [{"member": "SiHCl₃", "note": "Its radical was aimed by rule, with no wider search.", "r²SCAN+rVV10": -0.24, "CCSD(T) on a cluster": -0.21, "HSE06-D3(BJ)": -0.23, "rev-vdW-DF2": -0.26, "RPBE": -0.02, "ωB97M-V on a cluster": -0.22}, {"member": "SiH₂Cl₂", "note": "Its radical was aimed by rule, with no wider search.", "r²SCAN+rVV10": -0.23, "CCSD(T) on a cluster": -0.2, "HSE06-D3(BJ)": -0.22, "rev-vdW-DF2": -0.24, "RPBE": -0.02, "ωB97M-V on a cluster": -0.21}], "agreement": {"margin": 0.03, "all methods but CCSD(T) on a cluster and RPBE and ωB97M-V on a cluster": {"on_each_member's_sign": {"agree": 2, "disagree": 0}, "on_each_pair's_order": {"agree": 0, "disagree": 0, "too_close_to_tell": 1}}, "all methods": {"on_each_member's_sign": {"agree": 0, "disagree": 0, "too_close_to_tell": 2}, "on_each_pair's_order": {"agree": 0, "disagree": 0, "too_close_to_tell": 1}}, "HSE06-D3(BJ) against r²SCAN+rVV10": {"on_each_member's_sign": {"agree": 2, "disagree": 0}, "on_each_pair's_order": {"agree": 0, "disagree": 0, "too_close_to_tell": 1}, "mean_difference": 0.01, "mean_absolute_difference_as_percent_of_the_mean_size": 4.3, "mean_absolute_difference_in_changes_between_members_as_percent_of_their_mean_size": null}, "rev-vdW-DF2 against r²SCAN+rVV10": {"on_each_member's_sign": {"agree": 2, "disagree": 0}, "on_each_pair's_order": {"agree": 0, "disagree": 0, "too_close_to_tell": 1}, "mean_difference": -0.015, "mean_absolute_difference_as_percent_of_the_mean_size": 6.4, "mean_absolute_difference_in_changes_between_members_as_percent_of_their_mean_size": null}, "CCSD(T) on a cluster against r²SCAN+rVV10": {"on_each_member's_sign": {"agree": 2, "disagree": 0}, "on_each_pair's_order": {"agree": 0, "disagree": 0, "too_close_to_tell": 1}, "mean_difference": 0.03, "mean_absolute_difference_as_percent_of_the_mean_size": 12.8, "mean_absolute_difference_in_changes_between_members_as_percent_of_their_mean_size": null}, "RPBE against r²SCAN+rVV10": {"on_each_member's_sign": {"agree": 0, "disagree": 0, "too_close_to_tell": 2}, "on_each_pair's_order": {"agree": 0, "disagree": 0, "too_close_to_tell": 1}, "mean_difference": 0.215, "mean_absolute_difference_as_percent_of_the_mean_size": 91.5, "mean_absolute_difference_in_changes_between_members_as_percent_of_their_mean_size": null}, "ωB97M-V on a cluster against r²SCAN+rVV10": {"on_each_member's_sign": {"agree": 2, "disagree": 0}, "on_each_pair's_order": {"agree": 0, "disagree": 0, "too_close_to_tell": 1}, "mean_difference": 0.02, "mean_absolute_difference_as_percent_of_the_mean_size": 8.5, "mean_absolute_difference_in_changes_between_members_as_percent_of_their_mean_size": null}}}, {"quantity": "the reaction energy, in eV", "methods_and_checks": ["Plane-wave PAW DFT on slabs in VASP 6.6.1, with no zero-point terms. A learned potential proposed the structures, r²SCAN+rVV10 converged them, and any other method is a single point on those. This sort of step hasn't been checked against measurements. Where 17 of our saddles' energies from the gas were set against experiments, mostly for small molecules on silicon and metals, r²SCAN+rVV10 was off by 0.38 eV on average (70% of their mean size), and too low in 16. On the same structures the error was 0.30 eV (55%) in rev-vdW-DF2, 0.28 eV (51%) in RPBE. These checks, and any counts of repeated searches, are from calculations in our DFT code, another code. On our DFT code's structures for 81 cases, VASP's barriers and energies differed from that code's by a mean 0.016 eV in r²SCAN+rVV10 (1.4% of their mean size), by 0.009 eV or less in HSE06-D3(BJ) and RPBE (under 1%), and by 0.031 eV in rev-vdW-DF2 (3%). In the 38 quickest of 64 cases that were repeated whole, r²SCAN+rVV10's values differed by a median 0.013 eV (1%). But three of those searches ended with another path or site, and had values up to fourfold, or 1.5 eV, apart. RPBE has no dispersion term, so can put a state that dispersion binds, as it does a large adsorbed molecule, far too high. The methods' agreement is therefore also counted without it. A value “on a cluster” is a hybrid's on the slab, corrected to the named method on a cluster that is cut from it, and so isn't independent of that hybrid's."], "members": [{"member": "SiHCl₃", "note": "Its radical was aimed by rule, with no wider search.", "r²SCAN+rVV10": -0.83, "CCSD(T) on a cluster": -0.74, "HSE06-D3(BJ)": -0.91, "rev-vdW-DF2": -1.01, "RPBE": -1.0, "ωB97M-V on a cluster": -0.78}, {"member": "SiH₂Cl₂", "note": "Its radical was aimed by rule, with no wider search.", "r²SCAN+rVV10": -0.81, "CCSD(T) on a cluster": -0.74, "HSE06-D3(BJ)": -0.9, "rev-vdW-DF2": -0.97, "RPBE": -0.96, "ωB97M-V on a cluster": -0.78}], "agreement": {"margin": 0.03, "all methods but CCSD(T) on a cluster and RPBE and ωB97M-V on a cluster": {"on_each_member's_sign": {"agree": 2, "disagree": 0}, "on_each_pair's_order": {"agree": 0, "disagree": 0, "too_close_to_tell": 1}}, "all methods": {"on_each_member's_sign": {"agree": 2, "disagree": 0}, "on_each_pair's_order": {"agree": 0, "disagree": 0, "too_close_to_tell": 1}}, "HSE06-D3(BJ) against r²SCAN+rVV10": {"on_each_member's_sign": {"agree": 2, "disagree": 0}, "on_each_pair's_order": {"agree": 0, "disagree": 0, "too_close_to_tell": 1}, "mean_difference": -0.085, "mean_absolute_difference_as_percent_of_the_mean_size": 10.4, "mean_absolute_difference_in_changes_between_members_as_percent_of_their_mean_size": null}, "rev-vdW-DF2 against r²SCAN+rVV10": {"on_each_member's_sign": {"agree": 2, "disagree": 0}, "on_each_pair's_order": {"agree": 0, "disagree": 0, "too_close_to_tell": 1}, "mean_difference": -0.17, "mean_absolute_difference_as_percent_of_the_mean_size": 20.7, "mean_absolute_difference_in_changes_between_members_as_percent_of_their_mean_size": null}, "CCSD(T) on a cluster against r²SCAN+rVV10": {"on_each_member's_sign": {"agree": 2, "disagree": 0}, "on_each_pair's_order": {"agree": 0, "disagree": 0, "too_close_to_tell": 1}, "mean_difference": 0.08, "mean_absolute_difference_as_percent_of_the_mean_size": 9.8, "mean_absolute_difference_in_changes_between_members_as_percent_of_their_mean_size": null}, "RPBE against r²SCAN+rVV10": {"on_each_member's_sign": {"agree": 2, "disagree": 0}, "on_each_pair's_order": {"agree": 0, "disagree": 0, "too_close_to_tell": 1}, "mean_difference": -0.16, "mean_absolute_difference_as_percent_of_the_mean_size": 19.5, "mean_absolute_difference_in_changes_between_members_as_percent_of_their_mean_size": null}, "ωB97M-V on a cluster against r²SCAN+rVV10": {"on_each_member's_sign": {"agree": 2, "disagree": 0}, "on_each_pair's_order": {"agree": 0, "disagree": 0, "too_close_to_tell": 1}, "mean_difference": 0.04, "mean_absolute_difference_as_percent_of_the_mean_size": 4.9, "mean_absolute_difference_in_changes_between_members_as_percent_of_their_mean_size": null}}}]}